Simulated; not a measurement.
{"formula": "Ag3PSe4", "space_group": "Pmn2_1", "property": "point defect", "of": {"defect": "As on Se's site", "site": ["Se", "4b", 0.2252, 0.6372, 0.5032]}, "method": {"name": "HSE06 supercell at one k-point, with the atoms held where r²SCAN left them after a search in PBEsol, and corrected for its size", "program": "VASP 6.6.1, with our DFT code for the band gap and the permittivities, and pydefect 0.10.1 for the correction", "known_error": "Only two deep acceptors' levels were checked, which were 0.06 and 0.13 eV deeper than measured."}, "notes": ["Charges from +1 to −1 were calculated, in a supercell of 48 atoms whose images lie 9.9 Å apart. There, at one mean-value k-point, away from Γ, VASP relaxed nine defect structures with PBEsol, and then, with r²SCAN, the best at each charge that the defect held. A relaxation stops, often at its first step in the second functional, once it is predicted to gain under 4 meV more in the first or 8 meV in the second, and that gain is counted. One that runs out of steps may have up to 50 meV left. The size correction (after Kumagai and Oba) uses a static permittivity of 10.7 to 11.8 by axis. Of three sites it is on the one that is lowest at a charge of −1, by 0.01 and 0.10 eV in PBEsol. Its other charges were started only there, and on another site its levels may differ.", "Only the nearest neighbours are listed, so longer bonds may be left out.", "The remaining notes are on the crystal's structure and ground state.", "r²SCAN puts Cu's and Ag's filled d levels too high, so such a compound's gap is typically 0.6 to 1.1 eV too narrow, and can close."], "caution": "The crystal's structure or ground state is in some doubt; see the notes after the results.", "values": {"host_band_gap_eV": 1.41, "stable_charges": [0, -1], "transition_levels": [{"charges": "0/-1", "above_valence_band_eV": 0.81, "below_conduction_band_eV": 0.59}]}, "structure": {"cell": {"a": 7.959, "b": 7.343, "c": 6.674}, "sites": [["Ag", "2a", 0, 0.1622, 0], ["Ag", "4b", 0.2045, 0.2793, 0.3778], ["P", "2a", 0, 0.7984, 0.4077], ["Se", "2a", 0, 0.0645, 0.5694], ["Se", "2a", 0, 0.8105, 0.0744], ["Se", "4b", 0.2252, 0.6372, 0.5032]], "relaxed_in": "r²SCAN", "starting_structure": "a calculated one from the Materials Project"}, "ground_state": {"method": "r²SCAN", "program": "our DFT code", "energy_above_hull_meV_per_atom": 2, "magnetic_order": "none"}, "notes_on_the_results": {"notes": ["VASP then ran HSE06 on three of the defect's structures and on the perfect cell, with the atoms held. Those are the states that were stable in r²SCAN or might become so, and the hybrid hasn't tested any other charge. The valence-band top is the perfect cell's highest level, moved by r²SCAN's step from its k-point to the true top, and the gap of 1.4 eV is HSE06's by our DFT code.", "As the Fermi level rises through the gap, the defect's charge goes from 0 to −1. (0/−1) lies 0.81 eV above the valence-band top and 0.59 eV below the conduction-band bottom. No positive state was found to be stable in the gap (though the crossing (+1/0) lies only 0.06 eV inside the valence band).", "Counting from the valence-band top, the study from r²SCAN's energies, in the same gap, has (+1/0) at 0.21 eV; (0/−1) at 0.82 eV. Not all of that study's levels are settled.", "At a charge of −1, it has 1 P at 2.24 Å and 3 Ag at 2.52 to 2.57 Å, where Se had 1 P at 2.24 Å and 3 Ag at 2.63 to 2.76 Å. At a charge of 0, with one unpaired electron and 45% of the atoms' spin on one As, it has 1 P at 2.29 Å and 3 Ag at 2.57 Å, where Se had 1 P at 2.24 Å and 3 Ag at 2.63 to 2.76 Å.", "The remaining notes are on the crystal's structure and ground state.", "The crystal's relaxation moved far from the starting structure."]}, "run_times": {"this_property": ["Our DFT code, r²SCAN single point (16 atoms, 36 k-points): 24 s on 4 vCPUs (AMD EPYC).", "Our DFT code, HSE06 single point with band energies (16 atoms, 54 k-points, bands at 1 k-point): 6.0 min on 16 vCPUs (Intel Xeon).", "Our DFT code, r²SCAN single point with band energies (16 atoms, 54 k-points, bands at 4 k-points): 28 s on 4 vCPUs (AMD EPYC).", "Our DFT code, r²SCAN DFPT Γ-point phonons, permittivity and Born charges with their ground state (16 atoms, 72 k-points, 252-point k-mesh for the density and further k-points of its own for the field's response): 6.7 min on 16 vCPUs (Intel Xeon).", "pydefect, finite-size charge corrections, 10 runs: 1 to 3 s each on 4 vCPUs (AMD EPYC), summing to 20 s.", "Its runs, timed or not, include those on the perfect crystal, and the semilocal search for the defect's structures."]}}